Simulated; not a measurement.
{"formula": "Y5Zn2Te2", "space_group": "Cmce", "property": "plasma frequency and Fermi velocity", "method": {"name": "r²SCAN+rVV10", "program": "The DFT code and BoltzTraP2 26.3.1", "known_error": "In our tests on 28 metals, its plasma frequencies missed the measured ones by 13% in the median and were mostly too high, most of all in the magnets Fe and FeSn, at 1.7 and 2.6 times the measured."}, "notes": ["BoltzTraP2 interpolated the bands from 3684 irreducible k-points. The sums over the Fermi surface are at 300 K, without spin–orbit coupling. The plasma frequency is Drude's, unscreened. All electrons are taken to have one mean free path λ, which isn't calculated. Correlations that make electrons heavier are left out.", "These are the figures of the magnetic order that is given, and can change much with that order."], "caution": "The crystal's structure or ground state is in some doubt; see the notes after the results.", "structure": {"cell": {"a": 15.362, "b": 7.895, "c": 7.841}, "sites": [["Y", "4a", 0, 0, 0], ["Y", "16g", 0.1266, 0.1672, 0.3345], ["Zn", "8f", 0, 0.1254, 0.6235], ["Te", "8d", 0.2054, 0, 0]], "relaxed_in": "r²SCAN+rVV10", "starting_structure": "a calculated one from the Alexandria database"}, "values": {"plasma_frequency_eV": 1.37, "rms_fermi_velocity_1e5_m_per_s": 1.76, "resistivity_times_mean_free_path_1e-16_ohm_m2": 51.2, "lowest_plasma_frequency_eV": 1.32, "highest_plasma_frequency_eV": 1.43, "resistivity_times_mean_free_path_along_best_axis_1e-16_ohm_m2": 48.1, "resistivity_times_mean_free_path_along_worst_axis_1e-16_ohm_m2": 53.5, "spin_polarisation_of_current_percent": 52}, "ground_state": {"method": "r²SCAN+rVV10", "program": "dft", "energy_above_hull_meV_per_atom": 6, "magnetic_order": "ferromagnetic", "kind_of_order_is_decided_in_this_method": false}, "notes_on_the_results": {"notes": ["The plasma frequency is 1.43 eV along c, 1.35 along a and 1.32 along b, with a root mean square of 1.37.", "The resistivity times λ is 48.1 × 10⁻¹⁶ Ω m² along c, 52.4 along a and 53.5 along b, with a harmonic mean of 51.2.", "The mean plasma frequency is 1.19 eV for the majority spin and 0.67 eV for the minority spin, which add in squares. In these sums the two spins have 0.51 and 0.11 states per eV and atom, with root-mean-square velocities of 1.68 and 2.06 × 10⁵ m/s. With one relaxation time, the current's spin polarisation is 52%, in favour of the majority spin.", "The remaining notes are on the crystal's structure and ground state.", "The crystal lies 6 meV per atom above another structure of this formula, one built by analogy with a form of Y₅Fe₂Te₂, in space group Cmcm.", "The magnetic order is undecided, since the lowest states are too close to rank with confidence. DFT often gives a metal weak moments that the real one lacks, so this one's may not be real."]}, "run_times": {"this_property": ["r²SCAN+rVV10 single point with band energies, 17 runs (18 atoms, 200 k-points, spin-polarised): from 53 s (bands at 36 k-points) to 3.1 min (bands at 614 k-points) on 16 vCPUs (AMD EPYC), summing to 39 min.", "BoltzTraP2, band interpolation and Boltzmann transport, 5 runs (18 atoms): from 4 s (20 bands, 36 irreducible k-points) to 16 s (22 bands, 1,385 irreducible k-points) on 4 vCPUs (Intel Xeon), summing to 36 s.", "BoltzTraP2, band interpolation and Boltzmann transport (18 atoms, 22 bands, 3,684 irreducible k-points): 59 s on 32 vCPUs (AMD EPYC).", "Together these used 11 vCPU-hours."]}}